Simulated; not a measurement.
{"formula": "MnRuPtAl", "space_group": "F-43m", "property": "magnetocrystalline anisotropy and orbital moments", "method": {"name": "r²SCAN with spin–orbit coupling, in the projected form, by second variation, summed by tetrahedra", "program": "dft", "known_error": "On 20 ferromagnetic metals in our tests, given their measured structures and orders, it had the measured easy direction for 16 and the anisotropy constant within a factor of two for 10, but another order can reverse its sign. r²SCAN has no unique form for spins that can tilt. On 60 random magnets with small cells, in the DFT code but with smearing, older PAW data and coarser k-meshes, the spin–orbit part in its multicollinear form, which we trust less, differed from the projected form's by a median of 21%, and had the other sign for 6. In the projected form, second variation came within 10% of self-consistent runs for 56 of the 58 of those that had both."}, "notes": ["With so heavy an element, second variation can be a third off a self-consistent result.", "The anisotropy is for 0 K, and includes the dipolar energy. We haven't tested the orbital moments against measurements.", "The remaining notes are on the crystal's structure and ground state.", "r²SCAN can give a metal moments that are too large, or that the real one lacks, and can choose the wrong order."], "caution": "The crystal's structure or ground state is in some doubt; see the notes after the results.", "values": {"anisotropy_constant_MJ_per_m3": 0.34, "anisotropy_energy_meV_per_magnetic_atom": 0.12, "easy_axis": "[1 −1 1]", "direction_is_clear_of_the_k_point_error": true, "orbital_moments_μB": {"spins along [1 −1 1]": {"Mn": 0.028, "Ru": -0.025, "Pt": 0.033}, "spins along [110]": {"Mn": 0.028, "Ru": -0.018, "Pt": 0.031}}}, "structure": {"cell": {"a": 6.058}, "sites": [["Mn", "4a", 0, 0, 0], ["Ru", "4c", 0.25, 0.25, 0.25], ["Pt", "4d", 0.75, 0.75, 0.75], ["Al", "4b", 0.5, 0.5, 0.5]], "relaxed_in": "r²SCAN", "starting_structure": "a calculated one from the Alexandria database"}, "ground_state": {"method": "r²SCAN", "program": "dft", "energy_above_hull_meV_per_atom": 45, "magnetic_order": "antiferromagnetic"}, "notes_on_the_results": {"notes": ["In the calculated order, spins are opposed in 1/4 of the Mn–Mn pairs at 4.28 Å and in half at 6.06 Å. The real crystal's pattern can be another.", "Spin–orbit coupling is added to the collinear state by second variation. In r²SCAN the spin moments within atomic spheres are Mn ±3.82 and ±3.79; Ru ±0.45 and ±0.20; Pt ±0.28 and ±0.14 μB. The magnetic atoms are taken to be those of Mn.", "The easy axis is [1 −1 1]. Spins at right angles to it, along [110], cost 0.118 meV per magnetic atom more, so K = 0.339 MJ/m³, to within about 0.079 from the k-points and how they are summed. The order has less symmetry than the crystal, and this is for the domain whose spins are reversed by the shortest step along [1 −1 2] and kept by that along [121].", "In meV per magnetic atom, the energy along [110] less that along [1 −1 1] is made of +0.251 from spin–orbit coupling in second variation with smearing, −0.020 from removing the smearing and −0.114 from the dipolar fields between the atoms (without a sample's shape). Half the change in each element's spin–orbit energy is Mn +0.018, Ru +0.290, Pt −0.065, Al −0.001. That splits what two elements cause together equally between them, and would add up to the first part if second order were exact.", "Orbital moments are means over a site's atoms, projected on orthogonalised (Löwdin) atomic orbitals, in second variation, and positive where parallel to the atom's spin.", "The dipolar part is summed over the spin density of the run without spin–orbit coupling. It leaves out each atom's field on itself, taking an atom to be all the points that lie nearest to it.", "In its projected form, r²SCAN sees the spin density only along the direction that is being tested, so a tilt of the spins away from that direction has no exchange field.", "The finest k-mesh has 1,568 points. The directions' energies are summed on it by tetrahedra, which have no smearing but converge more slowly with the k-mesh. The density, the spin and orbital moments and the elements' shares have a Gaussian smearing of 0.1 eV. The PAW data and the cutoff, of 627 eV, are the defaults of the DFT code.", "The remaining notes are on the crystal's structure and ground state.", "In its magnetic order, a distortion shifts atoms by up to 0.03 Å, which is averaged out in the structure that is given."]}, "run_times": {"this_property": ["r²SCAN single point (16 atoms, 196 k-points, spin-polarised): 58 s on 4 vCPUs (Intel Xeon).", "NumPy and SciPy, dipolar sum over the spin density: 10 s on 4 vCPUs (Intel Xeon).", "r²SCAN single point with force-theorem magnetic anisotropy, continued from the converged state, 2 runs (16 atoms, 196 k-points, spin-polarised): 3.7 min and 12 min (1,568-point k-mesh for the non-self-consistent bands) on 4 vCPUs (Intel Xeon).", "Together these used 68 vCPU-minutes."]}}